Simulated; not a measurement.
{"step": "cyclo[CH(O)CH2CH2CHCHCH2CH2CH]* → cod* + O*", "abbreviations": {"cod": "1,5-cyclooctadiene, C8H12"}, "face": "Ir(211)", "about": "Part of a network of reactions for the thermal atomic layer deposition of Ir on itself. The slab was cut from the crystal at rev-vdW-DF2's lattice (a = 3.859 Å), and is 8.5 Å thick, with its lowest 50% of atoms held. It has (111) terraces three atoms wide, between (100) steps. In rev-vdW-DF2's tests of this slab with Cl, CO and an adatom, a finer k-mesh than the energies' moved an energy of adsorption by up to 0.008 eV (0.4%), a wider cell (where the site was the same) by 0.009 eV (0.5%), and more held layers by 0.02 eV (1.2%), where the percentages are of those energies' mean size.", "method": "Plane-wave PAW DFT in our DFT code. rev-vdW-DF2 made the structures and vibrations, from starts that learned potentials proposed, and r²SCAN+rVV10, optB88-vdW and RPBE are single points on those structures. optB88-vdW is close kin to rev-vdW-DF2, so their agreement shows little, and RPBE has no dispersion, so it binds large fragments too weakly. A star marks what is adsorbed. Each fragment is alone in its cell on a clean face, where a film that grows is crowded and rough. Energies are electronic, with no zero-point energy unless they say so. The slab is Ir72, with its lowest 36 atoms held, in a cell of 1.09 nm² by 25 Å, with a dipole correction. Its k-mesh is 2×2 shifted for structures and 3×3 shifted for energies, which are extrapolated from a Gaussian smearing of 0.2 eV. Each energy had a search for lower electronic states. rev-vdW-DF2's also tested for a magnet, and the other methods have spin only where it found one. Wavenumbers are with the slab held still, so by the reduced mass the stretch of a bond to one of its atoms is too low, by up to about half where that atom is much the lighter. Reactants and products are each at their lowest found, and apart, from runs that aren't among those timed here. Atoms count as bonded within 1.22 times the sum of their covalent radii plus 0.1 Å, and hollows of different stacking aren't told apart.", "search": "The learned potential PET-MAD began 18 scans and 40 guesses with the bonds half made, and refined the lowest, which it also tried at 24 other places. Another learned potential climbed from 32 copies of the lowest tops. DFT tried 3 of the lowest paths, and a lower one may exist. Moves between sites and conformers are taken to be faster than the step. One calculator jumped between all these structures, which is the likely cause of any warning on its trajectory's energy.", "known_errors": ["Against 15 barriers of small molecules on Ru, Rh, Ir and NiAl, derived from measurements (three are those of functionals that match molecular beams, one of them RPBE), the mean absolute error was 0.41 eV (46% of the mean size) in rev-vdW-DF2, 0.50 (55%) in r²SCAN+rVV10, 0.35 (39%) in optB88-vdW and 0.16 (18%) in RPBE. On average rev-vdW-DF2 put the 7 from the gas 0.56 eV (77%) too low, the 5 splittings on the surface 0.29 eV (31%) too low and the 3 recombinations 0.28 eV (22%) too high. In rev-vdW-DF2, 29 differences between them of over 0.2 eV (0.87 on average) were 58% off, and 86% had the right sign. So rev-vdW-DF2 missed our pass mark (0.2 eV and 25%, with differences under 50% off and 85% right in sign). RPBE met it. Trends between faces are barely tested. No measured case had a halogen, a precursor or a large ligand, or was on Mo or a silicide.", "A random 162 steps were searched again on PET-MAD alone, about three times as hard and from another seed. In rev-vdW-DF2 its top was over 0.1 eV lower (about 14% of a typical barrier) in 24, and that much higher in 11. Only 10 of the lower ones were converged saddles that lead to the products, and those were at most 0.5 eV lower.", "As a test of the program alone, VASP made r²SCAN+rVV10 single points on the same structures for 1099 steps of smaller fragments without spin. Its barriers differed from our DFT code's by a mean 0.004 eV (0.6% of their mean size), and by at most 0.03."], "outcome": "The top is a saddle that was converged on DFT's forces, with a negative curvature along its mode. DFT relaxations from its two sides gave the structures before and after it. Those could stop at 0.05 eV/Å, so either may be a shelf and no true minimum.", "top_above_the_reactants_eV": {"rev-vdW-DF2": 1.0, "r²SCAN+rVV10": 0.99, "optB88-vdW": 0.95, "RPBE": 0.97, "range": "0.05 eV, 5% of their mean size (0.05 eV without RPBE)"}, "reaction_energy_eV": {"rev-vdW-DF2": -0.9, "r²SCAN+rVV10": -1.03, "optB88-vdW": -0.93, "RPBE": -1.04, "range": "0.14 eV, 14% of their mean size (0.13 eV without RPBE)", "signs": "agree"}, "rates": {"about": "By transition-state theory, at kT/h over the highest in free energy of the top and the two sides, with no tunnelling, diffusion or count of equivalent paths. Where two fragments meet, a constant is per site, and is to be multiplied by both coverages. The adsorbate's atoms vibrate harmonically on a rigid slab, with imaginary modes and those under 50 cm⁻¹ raised to that, which understates the entropy of what is loosely bound.", "°C": [200, 300, 400], "forward": {"rev-vdW-DF2_zero_point_change_to_the_top_eV": -0.06, "rev-vdW-DF2_prefactor_over_the_top_at_300_°C_per_s": "2.6e+13", "log10_rate_constant_per_s": {"rev-vdW-DF2": [3.2, 5.1, 6.4], "r²SCAN+rVV10": [3.4, 5.2, 6.5], "optB88-vdW": [3.8, 5.6, 6.8], "RPBE": [3.5, 5.3, 6.6], "range": [0.6, 0.5, 0.4], "range_without_RPBE": [0.6, 0.5, 0.4]}}, "backward": {"rev-vdW-DF2_zero_point_change_to_the_top_eV": -0.03, "rev-vdW-DF2_prefactor_over_the_top_at_300_°C_per_s": "4.9e+12", "log10_rate_constant_per_s": {"rev-vdW-DF2": [-7.3, -3.8, -1.3], "r²SCAN+rVV10": [-8.5, -4.8, -2.2], "optB88-vdW": [-6.9, -3.5, -1.0], "RPBE": [-8.4, -4.7, -2.1], "range": [1.6, 1.3, 1.2], "range_without_RPBE": [1.6, 1.3, 1.2]}}}, "in_rev-vdW-DF2": {"apart": {"cyclo[CH(O)CH2CH2CHCHCH2CH2CH]*": "O to 1 Ir; C to 1 Ir (×3)", "cod*": "C to 1 Ir (×4)", "O*": "O to 2 Ir"}, "along_the_path": {"before": {"eV_against_the_top_on_the_structures_mesh": -0.77, "parting_O1–C2_Å": 1.48, "bonded": "O to 2 Ir; C to 1 Ir (×3)"}, "top": {"eV_against_the_top_on_the_structures_mesh": 0.0, "parting_O1–C2_Å": 2.09, "bonded": "O to 2 Ir; C to 1 Ir (×3)"}, "after": {"eV_against_the_top_on_the_structures_mesh": -1.38, "parting_O1–C2_Å": 2.72, "bonded": "O to 2 Ir; C to 1 Ir (×3); C to 2 Ir; H to 1 Ir"}}, "at_the_top": {"bonds_to_the_slab_Å": {"O1–Ir(s)": [1.92, 2.1], "C4–Ir(s)": [2.22], "C12–Ir(s)": [2.18], "C14–Ir(s)": [2.17]}, "own_bonds_Å": {"C2–C4": 1.43, "C4–C6": 1.53, "C6–C9": 1.53, "C9–C12": 1.51, "C12–C14": 1.43, "C14–C16": 1.52, "C2–C19": 1.49, "C16–C19": 1.54}, "bader_charge_e": -0.57, "bader_charges_e": {"O1": -0.79, "C2": 0.07, "C4": -0.1, "C6": 0.05, "C9": 0.06, "C12": -0.1, "C14": -0.09, "C16": 0.04, "C19": 0.05}, "work_function_eV": {"clean": 5.53, "with_it": 4.14}, "d_band_centre_of_the_bonded_atoms_when_clean_eV": -1.9, "largest_move_of_a_slab_atom_Å": 0.17, "wavenumbers_cm-1": "369i 64 97 109 166 177 199 234 257 300 305 329 381 402 444 465 550 625 639 700 764 793 826 830 852 858 948 961 980 1005 1026 1055 1121 1138 1166 1205 1219 1238 1252 1294 1301 1332 1339 1358 1371 1378 1394 1397 1419 1426 1435 2778 2878 2887 2892 2896 2908 2918 2932 2959 2968 3000 3049", "structure_Å": "O1 0.00 0.00 1.25; C2 0.37 -1.35 2.80; H3 -0.45 -0.79 3.26; C4 0.02 -2.54 2.09; H5 -1.07 -2.60 1.95; C6 0.51 -3.93 2.49; H7 -0.19 -4.28 3.27; H8 0.33 -4.61 1.63; C9 1.92 -4.16 3.02; H10 2.02 -3.73 4.03; H11 2.02 -5.25 3.16; C12 3.12 -3.71 2.20; H13 3.96 -4.42 2.29; C14 3.52 -2.37 1.91; H15 4.59 -2.26 1.72; C16 2.96 -1.05 2.43; H17 3.78 -0.60 3.02; H18 2.82 -0.35 1.59; C19 1.72 -0.98 3.33; H20 1.87 -1.58 4.25; H21 1.65 0.07 3.68; Ir(s) 0.66 -1.66 0.16; Ir(s) -1.50 0.23 0.08; Ir(s) 2.82 -3.29 0.08"}}, "run_times": ["a search for a fragment's poses with the learned potential PET-MAD (93 atoms): 724 s on 16 vCPUs (AMD EPYC).", "a search for a step's saddles with the learned potential PET-MAD (93 atoms): 455 s on 16 vCPUs (AMD EPYC).", "rev-vdW-DF2 search for a saddle and its ends in our DFT code, with the learned potential PET-MAD choosing the steps (93 atoms): 1,213 s on 16 vCPUs (Intel Xeon).", "rev-vdW-DF2 relaxation of a slab in our DFT code (72 atoms): 37 s on 16 vCPUs (AMD EPYC).", "rev-vdW-DF2 single point on a slab in our DFT code, with a search for lower electronic states, 3 runs (72 to 93 atoms): 23 to 362 s each on 16 vCPUs (AMD EPYC).", "r²SCAN+rVV10 single point on a slab in our DFT code, with a search for lower electronic states, 2 runs (72 to 93 atoms): 120 to 195 s each on 16 vCPUs (AMD EPYC).", "optB88-vdW single point on a slab in our DFT code, with a search for lower electronic states, 2 runs (72 to 93 atoms): 48 to 120 s each on 16 vCPUs (AMD EPYC, Intel Xeon).", "RPBE single point on a slab in our DFT code, with a search for lower electronic states, 2 runs (72 to 93 atoms): 37 to 108 s each on 16 vCPUs (AMD EPYC, Intel Xeon).", "searches for saddles and their ends with a learned potential, and not DFT (93 atoms): 18 s on one shared H100.", "rev-vdW-DF2 force constants of an adsorbate by finite differences in our DFT code, 4 runs (93 atoms): 647 to 950 s each on 16 vCPUs (AMD EPYC, Intel Xeon)."]}